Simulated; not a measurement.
{"formula": "AcScNpO6", "space_group": "P-31c", "property": "relaxed structure and formation energy", "method": {"name": "r²SCAN+U (U = 1 eV on Np)", "program": "dft", "known_error": "On 18 oxides and halides of Np and Pu in our tests, each left out of the fit of its elements' energies, it missed measured formation enthalpies by 0.04 eV per atom on average, but, partly against estimated enthalpies, it put some halides 0.05 to 0.27 too low."}, "notes": ["A learned potential took the relaxation's first steps, and DFT finished it. No distortion of lower symmetry was looked for, except any that an order of spins or orbitals brings, so the crystal may be unstable against one.", "The values with spin–orbit coupling rest on a further run, with no atom moved and the spins started along c. All the others leave it out.", "The hull is built from a list of measured and predicted phases of these elements, in the same method. Most of those were relaxed by a learned potential and then loosely by DFT, which in a few left the potential's cell as it was.", "The energies of the metals with a U, and of O₂, F₂ and Cl₂, each have a shift that is fitted to measured formation enthalpies.", "The formation energy is relative to hcp Sc (ferromagnetic in r²SCAN, unlike the real metal; the moments lower that metal by about 40 meV per Sc atom), fcc Ac, Np's fitted energy and O₂'s fitted energy.", "Our list of phases has no other structure of this formula, so none was compared.", "The moments on neptunium are the spins alone, without the orbital moment, which opposes the spin and is usually as large or larger. The real moments on neptunium, and their order, may be quite different, or they may vanish.", "Actinium and neptunium have no stable isotopes, so this crystal is radioactive.", "The formation energy isn't corrected for spin–orbit coupling.", "In our tests on NpO₂ and PuO₂, the gap in r²SCAN+U was 0.9 to 1.4 eV too narrow (against the measured gaps in McCleskey et al., J. Appl. Phys. 113, 013515, 2013).", "With spin–orbit coupling a gap in r²SCAN+U is usually too narrow, so it needn't be nearer the real one than the gap without.", "r²SCAN+U can choose the wrong magnetic order, or give one to a crystal that really has none."], "caution": "Some of these results are doubtful; see the notes after them.", "structure": {"cell": {"a": 5.568, "c": 10.53}, "sites": [["Sc", "2c", "1/3", "2/3", 0.25], ["Ac", "2b", 0, 0, 0], ["Np", "2d", "2/3", "1/3", 0.25], ["O", "12i", 0.0065, 0.3704, 0.6445]], "relaxed_in": "r²SCAN+U (U = 1 eV on Np)", "before_relaxation": {"source": "a calculated one from the Alexandria database", "space_group": "P-31c", "cell": {"a": 5.602, "c": 10.564}, "sites": [["Sc", "2c", "1/3", "2/3", 0.25], ["Ac", "2b", 0, 0, 0], ["Np", "2d", "2/3", "1/3", 0.25], ["O", "12i", 0.0073, 0.3695, 0.6443]]}}, "values": {"formation_energy_eV_per_atom": -3.513, "energy_above_hull_meV_per_atom": 0, "band_gap_eV": 2.74, "gap_is_direct": false, "least_direct_gap_eV": 2.78, "density_g_per_cm3": 7.11, "volume_Å3_per_atom": 15.71, "magnetic_order": "ferromagnetic", "kind_of_order_is_decided_in_this_method": false, "net_moment_μB_per_formula_unit": 1.0, "band_gap_with_spin_orbit_eV": 2.49, "dimensions_of_bonding": 3, "is_polar": false, "nearest_neighbours_Å": {"Np–O": 2.06, "Sc–O": 2.11, "Ac–O": 2.55}, "neighbours": {"Sc": "6 O at 2.11 Å [ScO₆ octahedron, angles 78 to 95°]", "Ac": "6 O at 2.55 Å [AcO₆ octahedron]", "Np": "6 O at 2.06 Å [NpO₆ octahedron, angles 81 to 94°]", "O": "1 Np at 2.06 Å, 1 Sc at 2.11 Å and 1 Ac at 2.55 Å"}, "shortest_distances_of_other_pairs_Å": {"Sc–Np": 3.21}, "lowest_mixture_of_other_formulas": [{"formula": "AcNpO4", "space_group": "C2/c", "share_of_atoms": 0.571, "formation_energy_eV_per_atom": -3.576, "structure_is_from": "our own calculations"}, {"formula": "Sc6NpO12", "space_group": "R-3", "share_of_atoms": 0.302, "formation_energy_eV_per_atom": -3.733, "structure_is_from": "Alexandria"}, {"formula": "AcScO3", "space_group": "Pnma", "share_of_atoms": 0.079, "formation_energy_eV_per_atom": -3.912, "structure_is_by_analogy": true}, {"formula": "O2", "share_of_atoms": 0.048}], "energy_above_that_mixture_meV_per_atom": -33}, "notes_on_the_results": {"notes": ["The lowest orders that were compared lie within 1 meV per magnetic atom of each other, so in this method the crystal would order only below about 10 K, if at all, unless other pairs of spins couple more strongly.", "Through its 6 O, Sc shares edges with 3 Np, and corners with 6 Ac. Through its 6 O, Ac shares corners with 6 Sc and 6 Np. Through its 6 O, Np shares edges with 3 Sc, and corners with 6 Ac.", "The magnetic order is undecided, since the lowest states are too close to rank with confidence.", "The gap depends on the order: in r²SCAN+U and on the same k-points, another state, with opposed spins and no net moment, has a gap that is 0.10 eV wider.", "Occupations of the f shells' natural orbitals, out of 1 for each spin, with U = 1 eV on Np: Np, majority 0.99, 0.38, 0.36 × 2, 0.13 × 3 and minority 0.28, 0.25 × 2, 0.12 × 3, 0.01. These 5f orbitals are found without spin–orbit coupling, which would mix them, so the real states are combinations of them.", "The electrons with a U may settle in several states, and this is the lowest that a search found in this cell.", "The band gap is indirect, from Γ to a point near k = (0.29, 0, 0). Both edges of the gap belong to the majority spin. The least direct gap within one spin lies at Γ. Here k is in the reciprocal axes of the conventional cell."]}, "run_times": {"relaxation_and_ground_state": ["The learned potential PET-OMat, first guess at the structure, which DFT may not use (18 atoms): 10 s on 4 vCPUs (AMD EPYC).", "r²SCAN+U single point, 8 runs (18 atoms): from 25 s (32 k-points, spin-polarised, light settings) to 94 s (4×4×4 k-mesh, spin-polarised, light settings) on 4 vCPUs (Intel Xeon), summing to 6.6 min.", "r²SCAN+U single point, 7 runs (spin-polarised): from 12 s (36 atoms, 32 k-points, light settings) to 65 s (36 atoms, 24 k-points, light settings) on 16 vCPUs, summing to 5.1 min.", "r²SCAN+U search for the lowest filling of the orbitals, 2 runs (18 atoms, 12 k-points, spin-polarised, light settings): 25 s to 4.6 min each on 4 vCPUs (Intel Xeon).", "r²SCAN+U relaxation (18 atoms, 48 k-points, spin-polarised, 5 steps): 68 s on 16 vCPUs (Intel Xeon).", "r²SCAN+U single point with band energies, 2 runs (18 atoms, 196 k-points, spin-polarised): 18 s (bands at 15 k-points) and 80 s (bands at 37 k-points) on 16 vCPUs.", "r²SCAN+U single point with band energies (18 atoms, 32 k-points, bands at 15 k-points, spin-polarised): 62 s on 4 vCPUs (Intel Xeon).", "r²SCAN+U+SOC single point with band energies, 2 runs (18 atoms, 32 k-points): 1.9 min (bands at 15 k-points) and 5.7 min (with a search for the band edges over many further k-points) on 16 vCPUs (Intel Xeon).", "Together these used 5.0 vCPU-hours."]}}